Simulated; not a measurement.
{"title": "Na dissolved in Ta₂C", "series": ["Guests in Ta₂C, between the sites", "Guests in Ta₂C, on the Ta site", "Na in conducting carbides, between the sites", "Na in conducting carbides, on a metal's site"], "method": "Plane-wave PAW DFT in our DFT code, in a neutral periodic cell of the ideal crystal, of fixed size, at 0 K, with no zero-point energy or spin–orbit coupling. The learned potential PET-OMat-S 1.0 proposed starting structures, and gives none of the values. r²SCAN relaxed them with quicker settings: a 2×2×2 k-mesh, a smearing of 0.2 eV, coarser grids, larger cores for a host's late metals, and plane waves that fade out around 390 eV. r²SCAN's energies are single points at those structures, on a 6×6×6 mesh (interpolated from a coarser one) with that cutoff at 390 eV and a search for lower electronic and magnetic states, and are extrapolated from a smearing of 0.1 eV to none. PBEsol, RPBE and optB86b-vdW gave single points on the coarse mesh, with spin only where r²SCAN has moments and with those structures stretched to each one's own lattice, and take r²SCAN's correction for the mesh. Tantalum has 13 valence electrons.", "definitions": "A solution energy is that of putting one guest atom in the crystal, and is positive where that costs energy. The guest comes from body-centred cubic Na. A removed host atom goes to a reservoir at either of two limits. Each is where the host meets that pure element (body-centred cubic Ta; diamond) or, if that comes first, where the other element's vacancies cost nothing. Each method has its own limits, which are named as in r²SCAN. These are outer bounds, which ignore antisites, the host's other compounds and any that the guest would form. A relaxation volume is by how much the defect would swell the crystal at a fixed shape (which the bulk modulus also assumes), from the cell's pressure. The strain energy is roughly what that swelling would take off the solution energy, and hasn't been taken off. A route's highest saddle includes the making of any vacancy, and so is its activation energy in equilibrium, along its easiest direction. Routes and sites that aren't listed aren't compared, and may be lower.", "known_errors": "These solution energies haven't been checked against measurements. Interstitials' barriers in compounds haven't been checked against measurements. In compounds, activation energies were on average 51% off the measured ones, and 9 of 10 were too high. That misses our mark for the values. In tests, a final mesh 1.6 times as dense moved 9 solution energies by 0.03 eV on average (0.9% of their size, and 0.06 eV at most). Cells of twice the size moved 15 solution energies by 0.05 eV on average (1.4% of their size, and 0.19 eV at most). VASP in our DFT code's place moved 9 solution energies by 0.01 eV on average (0.3% of their size, and 0.03 eV at most).", "host": {"name": "Ta₂C", "structure": "anti-CdI₂ type", "space_group": "P-3m1 (164)", "r²SCAN lattice constants, Å": [3.11, 3.11, 4.942], "r²SCAN bulk modulus, GPa": 270, "supercell": "108 sites, at least 11.85 Å from their images", "formation energy, eV per atom": {"r²SCAN": -0.73, "PBEsol": -0.67, "RPBE": -0.66, "optB86b-vdW": -0.66}, "r²SCAN mean Bader charges, e": {"Ta": 1.0, "C": -2.01}, "r²SCAN chemical potentials, in eV from the pure elements'": {"Ta-rich": {"Ta": 0.0, "C": -2.19}, "C-rich": {"Ta": -1.1, "C": 0.0}}}, "sites": {"on the Ta site": {"solution energy, eV": {"against pure Ta": {"r²SCAN": 4.54, "PBEsol": 4.84, "RPBE": 4.62, "optB86b-vdW": 4.6}, "Ta-rich": {"r²SCAN": 4.54, "PBEsol": 4.84, "RPBE": 4.62, "optB86b-vdW": 4.6}, "C-rich": {"r²SCAN": 3.44, "PBEsol": 3.84, "RPBE": 3.63, "optB86b-vdW": 3.6}}, "agreement": "r²SCAN, PBEsol, RPBE and optB86b-vdW put its value against pure Ta from 4.54 to 4.84 eV, a spread of 7% of r²SCAN's value.", "in r²SCAN": {"guest's nearest atoms' distances, Å": {"C": [2.35, 2.35, 2.35], "Ta": [2.98, 2.98, 2.98]}, "guest's moment, μB": 0.0, "relaxation volume, Å³": 2.7, "those distances in the perfect crystal, Å": {"C": [2.19, 2.19, 2.19]}, "guest's distance from the site, Å": 0.11, "largest move of a host atom, Å": 0.1, "strain energy of the fixed cell, eV": 0.0, "atoms around the guest (x y z from it, Å)": "C -1.62 -0.94 1.43; C 0.00 1.87 1.43; C 1.62 -0.94 1.43; Ta 1.58 0.91 -2.35; Ta 0.00 -1.83 -2.35; Ta -1.58 0.91 -2.35; Ta -1.53 2.67 0.13; Ta -3.08 -0.01 0.13; Ta 1.55 -2.66 0.13; Ta -1.55 -2.66 0.13; Ta 3.08 -0.01 0.13; Ta 1.53 2.67 0.13; Ta 0.00 -1.76 2.60; Ta -1.52 0.88 2.60; Ta 1.52 0.88 2.60"}}, "added, as an interstitial": {"solution energy, eV": {"r²SCAN": 8.52, "PBEsol": 8.33, "RPBE": 8.51, "optB86b-vdW": 8.27}, "agreement": "r²SCAN, PBEsol, RPBE and optB86b-vdW put it from 8.27 to 8.52 eV, a spread of 3% of r²SCAN's value.", "in r²SCAN": {"form": "The guest lies off the sites, 2.17 Å from the nearest.", "guest's nearest atoms' distances, Å": {"Ta": [2.38, 2.38, 2.38, 2.38, 2.38, 2.38], "C": [2.44, 2.44]}, "guest's Bader charge, e": 0.59, "guest's Bader volume, Å³": 5.4, "guest's moment, μB": 0.0, "relaxation volume, Å³": 16.1, "atoms around the guest (x y z from it, Å)": "Ta 1.70 0.98 1.34; Ta 0.00 -1.96 1.34; Ta 1.70 -0.98 -1.34; Ta -1.70 0.98 1.34; Ta -1.70 -0.98 -1.34; Ta 0.00 1.96 -1.34; C 0.00 0.00 2.44; C 0.00 0.00 -2.44", "strain energy of the fixed cell, eV": 0.15}}}, "compared": {"Ta-rich": {"lowest of these sites": {"r²SCAN": "Ta site", "PBEsol": "Ta site", "RPBE": "Ta site", "optB86b-vdW": "Ta site"}, "each route's highest saddle over the guest on its lowest site, eV": {"as an interstitial": {"r²SCAN": 5.84, "PBEsol": 5.36, "RPBE": 5.7, "optB86b-vdW": 5.51}, "by Ta vacancies": {"r²SCAN": 8.24, "PBEsol": 8.35, "RPBE": 7.77, "optB86b-vdW": 8.05}}, "lowest of these routes": {"r²SCAN": "as an interstitial", "PBEsol": "as an interstitial", "RPBE": "as an interstitial", "optB86b-vdW": "as an interstitial"}}, "C-rich": {"lowest of these sites": {"r²SCAN": "Ta site", "PBEsol": "Ta site", "RPBE": "Ta site", "optB86b-vdW": "Ta site"}, "each route's highest saddle over the guest on its lowest site, eV": {"as an interstitial": {"r²SCAN": 6.94, "PBEsol": 6.36, "RPBE": 6.7, "optB86b-vdW": 6.51}, "by Ta vacancies": {"r²SCAN": 7.14, "PBEsol": 7.35, "RPBE": 6.77, "optB86b-vdW": 7.06}}, "lowest of these routes": {"r²SCAN": "as an interstitial", "PBEsol": "as an interstitial", "RPBE": "as an interstitial", "optB86b-vdW": "as an interstitial"}}}, "run_times": ["r²SCAN relaxation of the perfect supercell, in our DFT code (108 atoms): 64 s on 16 vCPUs (AMD EPYC).", "r²SCAN single points at the full cutoff, on the fine mesh with a search for lower electronic states, and on the coarse mesh, in our DFT code (108 atoms): 641 s on 16 vCPUs (AMD EPYC).", "single points in PBEsol, RPBE, optB86b-vdW, in our DFT code (108 atoms): 114 s on 8 vCPUs (AMD EPYC).", "relaxations of a reference crystal or molecule in each functional, in our DFT code, 8 runs (1 to 8 atoms): 4 to 23 s each on 8 vCPUs (AMD EPYC).", "a search for single sites' forms with the learned potential PET-OMat-S 1.0, which only proposes structures (108 atoms): 48 s on 4 vCPUs (Intel Xeon).", "r²SCAN relaxations of one site, in our DFT code (108 atoms): 123 s on 8 vCPUs (Intel Xeon Platinum 8488C).", "r²SCAN single points at the full cutoff, on the fine mesh with a search for lower electronic states, and on the coarse mesh, in our DFT code, 4 runs (108 to 109 atoms): 26 to 34 s each on one H100.", "single points in PBEsol, RPBE, optB86b-vdW, in our DFT code, 2 runs (108 to 109 atoms): 17 to 19 s each on one H100.", "a search for forms and paths with the learned potential PET-OMat-S 1.0, which only proposes structures (109 atoms): 1,324 s on 8 vCPUs (AMD EPYC).", "a stretch of the search for the lowest path, which is many r²SCAN relaxations and elastic bands, in our DFT code (109 atoms): 185 s on one H100."]}